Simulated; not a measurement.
{"formula": "CaMnRh", "space_group": "P4/nmm", "property": "relaxed structure and formation energy", "method": {"name": "r²SCAN", "program": "dft", "known_error": "On magnetic metals in our tests, it missed measured formation enthalpies by 0.08 eV per atom and volumes by 2% on average. Its competing phases and elements may have used any of our builds. Put on one zero, their energies agreed within 0.13 meV per atom in nine of ten, but about one magnetic run in fifty ended in another state."}, "notes": ["A learned potential took the relaxation's first steps, and DFT finished it. No distortion of lower symmetry was looked for, except any that an order of spins or orbitals brings, so the crystal may be unstable against one.", "The hull is built from a list of measured and predicted phases of these elements, in the same method. Most of those were relaxed by a learned potential and then loosely by DFT, which in a few left the potential's cell as it was.", "In our tests the cohesive energies of 22 transition metals missed by 0.4 eV per atom on average, and a compound carries its elements' errors in proportion.", "The states at the Fermi level are averaged over about 0.1 eV.", "The formation energy is relative to fcc Ca, antiferromagnetic δ-Mn (lower in r²SCAN than its usual form) and fcc Rh.", "Our list of phases has no other structure of this formula, so none was compared.", "r²SCAN can give a metal moments that are too large, or that the real one lacks, and can choose the wrong order.", "r²SCAN's large moments on Mn made several metals' volumes over 5% too large in our tests."], "caution": "Some of these results are doubtful; see the notes after them.", "values": {"formation_energy_eV_per_atom": -0.356, "energy_above_hull_meV_per_atom": 19, "cohesive_energy_eV_per_atom": 3.94, "band_gap_eV": 0.0, "states_at_fermi_level_per_eV_per_atom": 0.36, "unenhanced_sommerfeld_coefficient_mJ_per_K2_per_mol_of_atoms": 0.85, "density_g_per_cm3": 5.34, "volume_Å3_per_atom": 20.51, "magnetic_order": "antiferromagnetic", "kind_of_order_is_decided_in_this_method": true, "net_moment_μB_per_formula_unit": 0.0, "dimensions_of_bonding": 3, "is_polar": false, "nearest_neighbours_Å": {"Mn–Rh": 2.57, "Ca–Rh": 3.06}, "neighbours": {"Ca": "5 Rh (4 at 3.06 and 1 at 3.22 Å), 4 Mn at 3.23 Å and 4 Ca at 3.69 Å", "Mn": "4 Rh at 2.57 Å, 4 Mn at 2.91 Å and 4 Ca at 3.23 Å [distorted cuboctahedron]", "Rh": "4 Mn at 2.57 Å and 5 Ca (4 at 3.06 and 1 at 3.22 Å)"}, "lowest_mixture_of_other_formulas": [{"formula": "Mn2Rh", "space_group": "Cmcm", "share_of_atoms": 0.429, "formation_energy_eV_per_atom": -0.39, "structure_is_from": "Alexandria"}, {"formula": "Ca5Rh2", "space_group": "C2/c", "share_of_atoms": 0.333, "formation_energy_eV_per_atom": -0.333, "structure_is_from": "Alexandria"}, {"formula": "Ca2MnRh2", "space_group": "Immm", "share_of_atoms": 0.238, "formation_energy_eV_per_atom": -0.407, "structure_is_from": "Alexandria"}], "energy_above_that_mixture_meV_per_atom": 19}, "structure": {"origin_choice": 2, "cell": {"a": 4.119, "c": 7.255}, "sites": [["Ca", "2c", 0.25, 0.25, 0.3436], ["Mn", "2a", 0.75, 0.25, 0], ["Rh", "2c", 0.25, 0.25, 0.7878]], "relaxed_in": "r²SCAN", "before_relaxation": {"source": "a calculated one from the Alexandria database", "space_group": "P4/nmm", "origin_choice": 2, "cell": {"a": 4.123, "c": 7.215}, "sites": [["Ca", "2c", 0.25, 0.25, 0.3423], ["Mn", "2a", 0.75, 0.25, 0], ["Rh", "2c", 0.25, 0.25, 0.784]]}}, "notes_on_the_results": {"notes": ["In its magnetic order, a distortion shifts atoms by up to 0.01 Å, which is averaged out in the structure that is given."]}, "run_times": {"relaxation_and_ground_state": ["The learned potential PET-OMat, first guess at the structure, which DFT may not use (6 atoms): 9 s on 4 vCPUs (AMD EPYC).", "r²SCAN single point, 10 runs (spin-polarised): from 7 s (6 atoms, 72 k-points) to 19 s (12 atoms, 196 k-points, light settings) on 4 vCPUs (AMD EPYC), summing to 2.1 min.", "r²SCAN single point, 8 runs (spin-polarised): from 9 s (12 atoms, 192 k-points, light settings) to 59 s (24 atoms, 180 k-points) on 16 vCPUs, summing to 2.7 min.", "r²SCAN relaxation, 3 runs (spin-polarised): from 10 s (6 atoms, 294 k-points, 6 steps) to 74 s (24 atoms, 80 k-points, 7 steps) on 16 vCPUs (AMD EPYC), summing to 1.7 min.", "r²SCAN single point with band energies (24 atoms, 180 k-points, bands at 110 k-points, spin-polarised): 2.0 min on 16 vCPUs (AMD EPYC).", "Together these used 1.9 vCPU-hours."]}}